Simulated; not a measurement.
{"formula": "Zr4NiP", "space_group": "P4/mcc", "property": "electron–phonon coupling and superconductivity", "method": {"name": "Harmonic phonons and their coupling to the electrons by linear response in r²SCAN, without spin–orbit coupling, and then the isotropic Eliashberg equations, with an assumed μ* of 0.13, the conventional value (arXiv:cond-mat/9604124), which we take at the phonons' root mean square energy", "program": "dft", "known_error": "In our tests on 39 superconductors it gave 0.3 to 5.5 times the measured transition temperature, and typically 1.3 times, on 20 its λ was typically 1.5 times the value inferred from experiment, and a few metals that hardly superconduct, or don't, got transitions of up to 12 K."}, "notes": ["The mesh of phonons stands for a supercell 13 Å wide. The electrons' smearing of 0.4 eV, with which the phonons were calculated, can hide a weak charge-density wave. For the sums over the Fermi surface, the phonons and their coupling were interpolated onto a much denser mesh.", "Our own script gets the gap at 0 K, which is Δ and not 2Δ, from the isotropic transition by Mitrović's fit, the coherence length from that gap, and the penetration depth from λ and the plasma energy, as means over directions for a crystal without defects."], "caution": "Some of these results are doubtful; see the notes after them.", "structure": {"cell": {"a": 6.45, "c": 5.35}, "sites": [["Zr", "8m", 0.1589, 0.3384, 0], ["Ni", "2a", 0, 0, 0.25], ["P", "2c", 0.5, 0.5, 0.25]], "relaxed_in": "r²SCAN", "starting_structure": "a calculated one from the Materials Project"}, "values": {"electron_phonon_coupling_lambda": 0.58, "lambda_by_the_element_that_moves": {"Zr": 0.46, "Ni": 0.08, "P": 0.05}, "three_lowest_branches_share_of_lambda_percent": 21, "most_strongly_coupled_share_of_the_zone_that_gives_half_of_lambda_percent": 42, "superconducting_temperature_K": 2.4, "superconducting_temperature_at_other_mu_star_K": {"0.10": 3.6, "0.16": 1.5}, "superconducting_temperature_anisotropic_K": 2.4, "superconducting_temperature_by_mcmillans_formula_K": 2.7, "superconducting_temperature_by_allen_and_dynes_formula_K": 2.8, "superconducting_gap_meV": 0.37, "gap_spread_percent": 50, "london_penetration_depth_nm": 91, "coherence_length_nm": 92, "sommerfeld_coefficient_with_phonon_enhancement_mJ_per_K2_per_mol_of_formula_units": 18, "states_of_both_spins_at_fermi_level_per_eV_per_atom": 0.81, "plasma_energy_eV": 2.7, "root_mean_square_fermi_speed_1e6_m_per_s": 0.26, "coupling_weighted_logarithmic_mean_phonon_energy_meV": 16, "coupling_weighted_root_mean_square_phonon_energy_meV": 19, "lambda_times_mean_square_phonon_energy_meV2": 200, "phonon_energy_below_which_half_of_lambda_lies_meV": 18, "highest_phonon_energy_meV": 39}, "ground_state": {"method": "r²SCAN", "program": "dft", "energy_above_hull_meV_per_atom": 84, "magnetic_order": "none"}, "notes_on_the_results": {"notes": ["The anisotropic transition temperature is from equations that let the gap vary over the Fermi surface, and follow the density of states away from the Fermi level. At a quarter of that temperature, the middle 90% of the states at the Fermi level have gaps of 0.25 to 0.43 meV, a spread of 50% of their mean.", "With an eighth of the points on the mesh for the Fermi surface, λ comes out within 1%, and the transition within 0.1 K. The full mesh's density of states is within 3% of the converged one. The phonons' own mesh wasn't refined. At q = (0.5, 0, 0) and q = (0.5, 0, 0.5) in the reciprocal axes of the cell that is given, where a distortion would double the primitive cell, the phonons are merely interpolated, so an instability there could be missed."]}, "run_times": {"this_property": ["r²SCAN single point, 2 runs (12 atoms): 6 s (48 k-points) and 25 s (384 k-points) on 4 vCPUs.", "r²SCAN relaxation (12 atoms, 160 k-points, 4 steps): 7 s on 16 vCPUs (AMD EPYC).", "r²SCAN DFPT electron–phonon coupling with its ground state, Boltzmann resistivity and Eliashberg equations (12 atoms, 216 k-points, 8-point q-mesh, 4,096-point fine k- and q-mesh): 84 min on 60 vCPUs (Intel Xeon).", "Together these used 84 vCPU-hours."]}}